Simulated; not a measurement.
{"step": "RhCl3* + SiCl3* → RhCl2* + SiCl4*", "face": "MnP-type RhSi(011)", "about": "Part of a network of reactions for the thermal atomic layer deposition of RhSi on itself. The slab was cut from the crystal at rev-vdW-DF2's lattice (a = 5.570, b = 3.107, c = 6.393 Å), and is 7.0 Å thick, with its lowest 50% of atoms held and Si outermost. In rev-vdW-DF2 it had the lowest surface energy of 38 endings of 9 low-index faces that aren't polar, each in its smallest cell, at chemical potentials midway between those of the film's equilibria with its two neighbouring solids. In rev-vdW-DF2's tests of this slab with Cl, CO and an adatom, a finer k-mesh than the energies' moved an energy of adsorption by up to 0.02 eV (1.2%), and more held layers by 0.05 eV (3.8%), where the percentages are of those energies' mean size. The film is taken to be this form of the crystal, though it may grow in another, or be amorphous.", "method": "Plane-wave PAW DFT in our DFT code. rev-vdW-DF2 made the structures and vibrations, from starts that learned potentials proposed, and r²SCAN+rVV10, optB88-vdW and RPBE are single points on those structures. optB88-vdW is close kin to rev-vdW-DF2, so their agreement shows little, and RPBE has no dispersion, so it binds large fragments too weakly. A star marks what is adsorbed. Each fragment is alone in its cell on a clean face, where a film that grows is crowded and rough. Energies are electronic, with no zero-point energy unless they say so. The slab is Rh48Si48, with its lowest 48 atoms held, in a cell of 1.58 nm² by 25 Å, with a dipole correction. Its k-mesh is 2×2 shifted for structures and 2×2 shifted for energies, which are extrapolated from a Gaussian smearing of 0.2 eV. Each energy had a search for lower electronic states. rev-vdW-DF2's also tested for a magnet, and the other methods have spin only where it found one. Wavenumbers are with the slab held still, so by the reduced mass the stretch of a bond to one of its atoms is too low, by up to about half where that atom is much the lighter. Reactants and products are each at their lowest found, and apart, from runs that aren't among those timed here. For a metal complex that any cycle doses, a whole silane, H2, O2, O3 and N2O, that is only among the forms in which it lands from the gas. Atoms count as bonded within 1.22 times the sum of their covalent radii plus 0.1 Å, and hollows of different stacking aren't told apart.", "search": "The learned potential PET-MAD began 18 scans and 40 guesses with the bonds half made, and refined the lowest, which it also tried at 24 other places. Another learned potential climbed from 32 copies of the lowest tops. DFT tried 2 of the lowest paths, and a lower one may exist. Moves between sites and conformers are taken to be faster than the step. One calculator jumped between all these structures, which is the likely cause of any warning on its trajectory's energy.", "known_errors": ["Against 15 barriers of small molecules on Ru, Rh, Ir and NiAl, derived from measurements (three are those of functionals that match molecular beams, one of them RPBE), the mean absolute error was 0.41 eV (46% of the mean size) in rev-vdW-DF2, 0.50 (55%) in r²SCAN+rVV10, 0.35 (39%) in optB88-vdW and 0.16 (18%) in RPBE. On average rev-vdW-DF2 put the 7 from the gas 0.56 eV (77%) too low, the 5 splittings on the surface 0.29 eV (31%) too low and the 3 recombinations 0.28 eV (22%) too high. In rev-vdW-DF2, 29 differences between them of over 0.2 eV (0.87 on average) were 58% off, and 86% had the right sign. So rev-vdW-DF2 missed our pass mark (0.2 eV and 25%, with differences under 50% off and 85% right in sign). RPBE met it. Trends between faces are barely tested. No measured case had a halogen, a precursor or a large ligand, or was on Mo or a silicide.", "In all 26 whole reactions that were checked against tabulated enthalpies (of metal halides, carbonyls and RuO₄), all four methods put the way from the gaseous precursor to the film too far uphill, by a mean 1.6 to 1.9 eV a molecule (47% to 57% of the mean size). Their spread doesn't show this error, and how it's shared among the steps is unknown.", "A random 162 steps were searched again on PET-MAD alone, about three times as hard and from another seed. In rev-vdW-DF2 its top was over 0.1 eV lower (about 14% of a typical barrier) in 24, and that much higher in 11. Only 10 of the lower ones were converged saddles that lead to the products, and those were at most 0.5 eV lower.", "As a test of the program alone, VASP made r²SCAN+rVV10 single points on the same structures for 1099 steps of smaller fragments without spin. Its barriers differed from our DFT code's by a mean 0.004 eV (0.6% of their mean size), and by at most 0.03."], "outcome": "The top is a saddle that was converged on DFT's forces, with a negative curvature along its mode. DFT relaxations from its two sides gave the structures before and after it. Those could stop at 0.05 eV/Å, so either may be a shelf and no true minimum.", "top_above_the_reactants_eV": {"rev-vdW-DF2": 1.11, "r²SCAN+rVV10": 1.24, "optB88-vdW": 1.06, "RPBE": 1.19, "range": "0.18 eV, 16% of their mean size (0.18 eV without RPBE)"}, "reaction_energy_eV": {"rev-vdW-DF2": 0.51, "r²SCAN+rVV10": 0.54, "optB88-vdW": 0.5, "RPBE": 0.1, "range": "0.44 eV, 107% of their mean size (0.04 eV without RPBE)", "signs": "agree"}, "rates": {"about": "By transition-state theory, at kT/h over the highest in free energy of the top and the two sides, with no tunnelling, diffusion or count of equivalent paths. Where two fragments meet, a constant is per site, and is to be multiplied by both coverages. The adsorbate's atoms vibrate harmonically on a rigid slab, with imaginary modes and those under 50 cm⁻¹ raised to that, which understates the entropy of what is loosely bound.", "°C": [200, 300, 400], "forward": {"rev-vdW-DF2_zero_point_change_to_the_top_eV": -0.02, "rev-vdW-DF2_prefactor_over_the_top_at_300_°C_per_s": "7.4e+12", "log10_rate_constant_per_s": {"rev-vdW-DF2": [1.2, 3.3, 4.7], "r²SCAN+rVV10": [-0.2, 2.1, 3.8], "optB88-vdW": [1.8, 3.7, 5.1], "RPBE": [0.4, 2.6, 4.1], "range": [2.0, 1.6, 1.3], "range_without_RPBE": [2.0, 1.6, 1.3]}}, "backward": {"rev-vdW-DF2_zero_point_change_to_the_top_eV": -0.04, "rev-vdW-DF2_prefactor_over_the_top_at_300_°C_per_s": "2.9e+12", "log10_rate_constant_per_s": {"rev-vdW-DF2": [6.5, 7.6, 8.3], "r²SCAN+rVV10": [5.4, 6.7, 7.6], "optB88-vdW": [6.9, 7.9, 8.7], "RPBE": [1.2, 3.2, 4.6], "range": [5.7, 4.7, 4.1], "range_without_RPBE": [1.5, 1.2, 1.1]}}}, "in_rev-vdW-DF2": {"apart": {"RhCl3*": "Rh to 2 Rh and 2 Si; Cl to 1 Rh (×2); Cl to 1 Si", "SiCl3*": "Si to 1 Rh", "RhCl2*": "Rh to 4 Rh and 2 Si; Cl to 1 Rh (×2)", "SiCl4*": "no bond to the slab"}, "along_the_path": {"before": {"eV_against_the_top_on_the_structures_mesh": -0.53, "parting_Rh1–Cl2_Å": 2.67, "forming_Cl2–Si6_Å": 3.67, "bonded": "Rh to 2 Rh and 2 Si; Cl to 1 Si; Cl to 1 Rh (×2); Si to 1 Si"}, "top": {"eV_against_the_top_on_the_structures_mesh": 0.0, "parting_Rh1–Cl2_Å": 3.17, "forming_Cl2–Si6_Å": 2.42, "bonded": "Rh to 2 Rh and 2 Si; Cl to 1 Si; Cl to 1 Rh (×3); Si to 1 Si"}, "after": {"eV_against_the_top_on_the_structures_mesh": -1.18, "parting_Rh1–Cl2_Å": 4.37, "forming_Cl2–Si6_Å": 2.07, "bonded": "Rh to 2 Rh and 2 Si; Cl to 1 Rh (×2); Si to 1 Si; Cl to 1 Si"}}, "at_the_top": {"bonds_to_the_slab_Å": {"Rh1–Si(s)": [2.33, 2.41], "Rh1–Rh(s)": [2.75, 2.92], "Cl2–Si(s)": [2.47], "Cl3–Rh(s)": [2.71], "Cl4–Rh(s)": [2.68], "Si6–Si(s)": [2.35], "Cl8–Rh(s)": [2.52]}, "own_bonds_Å": {"Rh1–Cl3": 2.36, "Rh1–Cl4": 2.31, "Cl2–Si6": 2.42, "Cl5–Si6": 2.06, "Si6–Cl7": 2.08, "Si6–Cl8": 2.61}, "bader_charge_e": -1.87, "bader_charges_e": {"Rh1": -0.09, "Cl2": -0.62, "Cl3": -0.45, "Cl4": -0.45, "Cl5": -0.71, "Si6": 1.67, "Cl7": -0.71, "Cl8": -0.52}, "work_function_eV": {"clean": 4.84, "with_it": 5.44}, "d_band_centre_of_the_bonded_atoms_when_clean_eV": -2.07, "largest_move_of_a_slab_atom_Å": 0.49, "wavenumbers_cm-1": "144i 27 49 56 61 68 76 84 95 106 125 134 139 149 152 172 182 193 227 258 270 300 508 551", "structure_Å": "Rh1 0.00 0.00 1.63; Cl2 -1.88 -2.36 2.63; Cl3 -1.93 1.30 2.05; Cl4 1.86 -1.35 1.88; Cl5 -3.99 -4.39 4.05; Si6 -4.09 -3.29 2.32; Cl7 -5.06 -1.48 2.64; Cl8 -6.37 -4.38 1.69; Rh(s) 0.93 -0.21 -0.95; Rh(s) -1.76 0.71 -0.59; Si(s) -1.26 -1.52 0.39; Si(s) 0.33 1.85 0.11; Rh(s) 2.99 -2.18 -0.41; Si(s) -3.53 -4.00 0.15; Rh(s) -5.60 -5.22 -0.56"}}, "notes": ["SiCl4* is taken as it lands from the gas, with no full bond from its Si to the slab. A form with one may be much lower, and may be the one in which it lands on another face.", "Past the top further bonds part, to give RhCl2* + SiCl3* + Cl*, so the path doesn't end at the equation's products, and any backward rate follows only from detailed balance."], "run_times": ["a search for a fragment's poses with the learned potential PET-MAD (100 atoms): 780 s on 16 vCPUs (AMD EPYC).", "a search for a step's saddles with the learned potential PET-MAD (104 atoms): 2,204 s on 16 vCPUs (AMD EPYC).", "rev-vdW-DF2 search for a saddle and its ends in our DFT code, with the learned potential PET-MAD choosing the steps (104 atoms): 2,588 s on 16 vCPUs (Intel Xeon).", "rev-vdW-DF2 relaxation of a slab in our DFT code (96 atoms): 34 s on 16 vCPUs (AMD EPYC).", "rev-vdW-DF2 single point on a slab in our DFT code, with a search for lower electronic states, 3 runs (96 to 104 atoms): 30 to 213 s each on 16 vCPUs (AMD EPYC).", "r²SCAN+rVV10 single point on a slab in our DFT code, with a search for lower electronic states, 2 runs (96 to 104 atoms): 138 to 266 s each on 16 vCPUs (AMD EPYC, Intel Xeon).", "optB88-vdW single point on a slab in our DFT code, with a search for lower electronic states, 2 runs (96 to 104 atoms): 26 to 39 s each on 16 vCPUs (AMD EPYC).", "RPBE single point on a slab in our DFT code, with a search for lower electronic states, 2 runs (96 to 104 atoms): 19 to 25 s each on 16 vCPUs (AMD EPYC).", "searches for saddles and their ends with a learned potential, and not DFT (104 atoms): 30 s on one shared H100.", "rev-vdW-DF2 force constants of an adsorbate by finite differences in our DFT code, 2 runs (104 atoms): 412 to 528 s each on 16 vCPUs (AMD EPYC)."]}